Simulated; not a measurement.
{"formula": "FrRb2Au3", "space_group": "P4/mmm", "property": "spin–orbit splittings at the band edges", "method": {"name": "r²SCAN with spin–orbit coupling", "program": "dft", "known_error": "In our tests on 11 semiconductors with no atom heavier than tellurium, r²SCAN's split-off energies were typically 5% under the measured ones (in Carrier and Wei, arXiv:cond-mat/0403409), while its gaps are usually too narrow, and its spin splittings have had only one test against measurement (Sakano et al., arXiv:1205.3005)."}, "notes": ["The bands, and so the gap, were made self-consistent with spin–orbit coupling, with no atom moved.", "The crystal has an inversion, which with time reversal keeps every level twofold, so no band's spins are split.", "The remaining notes are on the crystal's structure and ground state.", "Nearly all the compounds of Fr from which the hull is built are copies of like elements' compounds, so a missing competing phase is likelier than usual.", "In an intermetallic compound, boride, carbide or silicide of a transition metal, the gap in r²SCAN can be too wide as well as too narrow."], "values": {"r²SCAN_gap_without_the_coupling_eV": 0.76, "r²SCAN_gap_with_the_coupling_eV": 0.73, "valence_top_at": "A", "conduction_bottom_at": "X", "valence_spin_splitting_meV": 0, "valence_spin_splitting_coefficient_α_eV_Å": 0, "conduction_spin_splitting_meV": 0, "conduction_spin_splitting_coefficient_α_eV_Å": 0}, "structure": {"cell": {"a": 4.187, "c": 12.474}, "sites": [["Fr", "1a", 0, 0, 0], ["Rb", "2g", 0, 0, 0.3396], ["Au", "1d", 0.5, 0.5, 0.5], ["Au", "2h", 0.5, 0.5, 0.183]], "relaxed_in": "r²SCAN", "starting_structure": "a guess, made by putting other elements into another crystal's structure, with its cell estimated from like compounds, by learned potentials and a fit to DFT's volumes"}, "ground_state": {"method": "r²SCAN", "program": "dft", "energy_above_hull_meV_per_atom": 21, "magnetic_order": "none"}, "notes_on_the_results": {"notes": ["Without the coupling, neither edge is a threefold level that lies clear of the other bands, so no split-off energy is given."]}, "run_times": {"this_property": ["r²SCAN+SOC single point with band energies (6 atoms, 50 k-points, with a search for the band edges over many further k-points): 65 s on 16 vCPUs (AMD EPYC)."]}}